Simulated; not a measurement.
{"formula": "Hf2ZrNi2Pt2As4", "space_group": "Pm", "property": "band gap", "method": {"name": "HSE06, without phonons or spin–orbit coupling, but for the values that name the coupling", "program": "dft", "known_error": "In our tests HSE06 closed several narrow gaps, of up to 0.3 eV, and an optical one of 0.75 eV. A zero can also be false where the real crystal has a lower symmetry."}, "values": {"band_gap_eV": 0.0, "band_gap_with_spin_orbit_eV": 0.0}, "structure": {"cell": {"a": 6.524, "b": 3.867, "c": 7.419, "beta": 90.13}, "sites": [["Hf", "1a", 0, 0, 0], ["Hf", "1b", 0.4452, 0.5, 0.5014], ["Zr", "1a", 0.5164, 0, 0.1273], ["Ni", "1a", 0.6042, 0, 0.7583], ["Ni", "1b", 0.3661, 0.5, 0.8635], ["Pt", "1a", 0.1427, 0, 0.3906], ["Pt", "1b", 0.8087, 0.5, 0.2525], ["As", "1a", 0.2304, 0, 0.7133], ["As", "1a", 0.749, 0, 0.4679], ["As", "1b", 0.2266, 0.5, 0.1645], ["As", "1b", 0.7316, 0.5, 0.9009]], "relaxed_in": "r²SCAN", "starting_structure": "a calculated one from the Open Quantum Materials Database"}, "ground_state": {"method": "r²SCAN", "program": "dft", "energy_above_hull_meV_per_atom": 88, "band_gap_eV": 0.0, "band_gap_with_spin_orbit_eV": 0.0, "magnetic_order": "none"}, "notes_on_the_results": {"notes": ["The valence and conduction bands overlap, by at least 0.16 eV.", "When HSE06 is made self-consistent with spin–orbit coupling, any gap is still under 0.05 eV."]}, "run_times": {"this_property": ["HSE06 single point with band energies (11 atoms, 105 k-points, bands at 17 k-points): 51 s on 16 vCPUs (AMD EPYC).", "HSE06+SOC single point with band energies (11 atoms, 105 k-points, bands at 4 k-points): 5.8 min on 32 vCPUs (AMD EPYC).", "Together these used 3.3 vCPU-hours."]}}